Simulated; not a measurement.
{"formula": "KTlBe2Cl6", "space_group": "C2/c", "property": "electric field gradients and quadrupole couplings", "method": {"name": "r²SCAN+rVV10", "program": "dft", "known_error": "In our tests on 74 crystals, 83 quadrupole couplings of various elements lay typically 10% from the measured ones, and within 25% four times in five, though small ones can be far off."}, "notes": ["The gradients are for atoms at rest. Vzz is the tensor's principal value of largest size. A coupling is the size of eQVzz/h, for the isotope's tabulated quadrupole moment Q (Stone, IAEA, INDC(NDS)-0833, 2021). A site's number counts its element's sites in the structure's order.", "Spin–orbit coupling is left out, which can move the gradients at and beside Tl. In our tests it moved some heavy elements' by next to nothing, and Bi's in Bi₂Se₃ by over half.", "We haven't compared a gradient at Tl with measurement, so the known error doesn't cover it.", "The remaining notes are on the crystal's structure and ground state.", "Without spin–orbit coupling, the gap in r²SCAN+rVV10 of a halide of Tl or Pb is typically about 10% too narrow.", "With spin–orbit coupling a gap in r²SCAN+rVV10 is usually too narrow, so it needn't be nearer the real one than the gap without."], "caution": "Some of these results are doubtful; see the notes after them.", "structure": {"cell": {"a": 13.042, "b": 10.871, "c": 8.284, "beta": 111.96}, "sites": [["K", "4e", 0, 0.1196, 0.25], ["Tl", "4e", 0, 0.6385, 0.25], ["Be", "8f", 0.2378, 0.3967, 0.1671], ["Cl", "8f", 0.1132, 0.1076, 0.6618], ["Cl", "8f", 0.1551, 0.2456, 0.1095], ["Cl", "8f", 0.173, 0.4553, 0.5438]], "relaxed_in": "r²SCAN+rVV10", "starting_structure": "a calculated one from the Alexandria database"}, "values": {"sites": {"K": {"Vzz_1e21_V_per_m2": -1.32, "asymmetry": 0.66, "isotope": "39K", "quadrupole_coupling_size_MHz": 1.92, "highest_NQR_line_MHz": 1.03}, "Tl": {"Vzz_1e21_V_per_m2": -7.0, "asymmetry": 0.88}, "Be": {"Vzz_1e21_V_per_m2": 0.97, "asymmetry": 0.07, "isotope": "9Be", "quadrupole_coupling_size_MHz": 1.25, "highest_NQR_line_MHz": 0.624}, "Cl1": {"Vzz_1e21_V_per_m2": 8.81, "asymmetry": 0.29, "Vzz_axis": "towards a neighbouring Be", "isotope": "35Cl", "quadrupole_coupling_size_MHz": 17.4, "highest_NQR_line_MHz": 8.82}, "Cl2": {"Vzz_1e21_V_per_m2": 8.41, "asymmetry": 0.4, "Vzz_axis": "towards a neighbouring Be", "isotope": "35Cl", "quadrupole_coupling_size_MHz": 16.6, "highest_NQR_line_MHz": 8.52}, "Cl3": {"Vzz_1e21_V_per_m2": 8.47, "asymmetry": 0.56, "Vzz_axis": "towards a neighbouring Be", "isotope": "35Cl", "quadrupole_coupling_size_MHz": 16.7, "highest_NQR_line_MHz": 8.79}}}, "ground_state": {"method": "r²SCAN+rVV10", "program": "dft", "energy_above_hull_meV_per_atom": 65, "magnetic_order": "none"}, "notes_on_the_results": {"notes": ["By Löwdin's projections, Cl1's p orbital along the axis of Vzz holds 1.71 electrons, and the two across it 1.88 each on average; Cl2's p orbital along the axis of Vzz holds 1.71 electrons, and the two across it 1.86 each on average; Cl3's p orbital along the axis of Vzz holds 1.70 electrons, and the two across it 1.85 each on average. These counts move charge from anions to cations, so they compare only between sites with like neighbours, and to about 0.03 electron. In our tests an imbalance of under 0.2 electron followed the gradient poorly.", "Where the asymmetry is near 1, Vzz's sign and axis say little."]}, "run_times": {"this_property": ["r²SCAN+rVV10 single point with electric field gradients (20 atoms, 75 k-points): 21 s on 16 vCPUs (Intel Xeon).", "r²SCAN+rVV10 single point (20 atoms, 75 k-points): 19 s on 16 vCPUs (Intel Xeon).", "Together these used 11 vCPU-minutes."]}}